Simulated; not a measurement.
{"formula": "Cd2BeO3", "space_group": "Cmc2_1", "property": "point defect", "of": {"defect": "O vacancy", "site": ["O", "4a", 0, 0.4127, 0.1562]}, "method": {"name": "DD-RSH-CAM supercell at one k-point, with the atoms held where r²SCAN left them after a search in PBEsol, and corrected for its size", "program": "VASP 6.6.1, with our DFT code for the band gap and the permittivities, and pydefect 0.10.1 for the correction", "known_error": "Seven anion vacancies' levels were 0.2 eV from measured ones on average."}, "notes": ["The remaining notes are on the crystal's structure and ground state.", "The gap of an oxide of Zn, Cd, In or tetravalent Sn in r²SCAN is often half the real one."], "caution": "Some of these results are doubtful; see the notes after them.", "structure": {"cell": {"a": 10.066, "b": 5.78, "c": 4.972}, "sites": [["Cd", "8b", 0.1554, 0.186, 0], ["Be", "4a", 0, 0.3484, 0.4795], ["O", "4a", 0, 0.4127, 0.1562], ["O", "8b", 0.1367, 0.1936, 0.5453]], "relaxed_in": "r²SCAN", "starting_structure": "a calculated one from the Alexandria database"}, "values": {"host_band_gap_eV": 3.1, "stable_charges": [2, 1, 0], "further_charges_may_be_stable": true, "transition_levels": [{"charges": "+2/+1", "above_valence_band_eV": 2.5, "below_conduction_band_eV": 0.6}, {"charges": "+1/0", "above_valence_band_eV": 2.65, "below_conduction_band_eV": 0.45}]}, "ground_state": {"method": "r²SCAN", "program": "our DFT code", "energy_above_hull_meV_per_atom": 82, "magnetic_order": "none"}, "notes_on_the_results": {"notes": ["Charges from +2 to 0 were calculated, in a supercell of 72 atoms whose images lie 9.9 Å apart. There, at one mean-value k-point, away from Γ, VASP relaxed eight defect structures with PBEsol, and then, with r²SCAN, the best at each charge that the defect held. A relaxation stops, often at its first step in the second functional, once it is predicted to gain under 4 meV more in the first or 8 meV in the second, and that gain is counted. One that runs out of steps may have up to 50 meV left. The size correction (after Kumagai and Oba) uses a static permittivity of 9.6 to 14.1 by axis. Of two sites it is on the one that is lowest at a charge of +2, by 0.00 eV in PBEsol. Its other charges were started only there, and on another site its levels may differ.", "VASP then ran DD-RSH-CAM on three of the defect's structures and on the perfect cell, with the atoms held. Those are the states that were stable in r²SCAN or might become so, and the hybrid hasn't tested any other charge. The valence-band top is the perfect cell's highest level, moved by r²SCAN's step from its k-point to the true top, and the gap of 3.1 eV is DD-RSH-CAM's by our DFT code. DD-RSH-CAM's share of exact exchange falls from 100% at short range to 22% at long range, which is the inverse of the crystal's electronic permittivity, and is half way between at 0.3 Å.", "As the Fermi level rises through the gap, the defect's charge goes from +2 to +1, then 0. (+2/+1) lies 2.50 eV above the valence-band top and 0.60 eV below the conduction-band bottom. (+1/0) lies 2.65 eV above the valence-band top and 0.45 eV below the conduction-band bottom. No negative state was found to be stable in the gap.", "Counting from the valence-band top, the study from r²SCAN's energies, in HSE06's gap of 2.1 eV, has (+2/+1) at 1.79 eV; (+1/0) at 1.93 eV. That puts (+2/+1) 0.36 eV and (+1/0) 0.22 eV below HSE06's conduction-band bottom.", "At a charge of +2, its 2 nearest Be (at first 1.64 Å away) move about 0.35 Å outwards. At a charge of +1, with one unpaired electron and 31% of the atoms' spin on two Cd, its 2 nearest Be (at first 1.64 Å away) move about 0.35 Å outwards. At a charge of 0, its 2 nearest Be (at first 1.64 Å away) move about 0.35 Å outwards.", "No run was made at a negative charge, since the search stops where PBEsol shows no level of the defect's own for more electrons, so such a state isn't ruled out.", "The charge +1 is stable by only 0.07 eV, which is within this method's error, so it may not be stable at all. In our tests on nine oxides of Zn, Cd or main-group metals, DD-RSH-CAM's gap was always wider than the measured one, by 0.7 eV on average. So this gap may be too wide, and levels may lie nearer one edge or both than is given."]}, "run_times": {"this_property": ["Our DFT code, r²SCAN DFPT permittivity and Born charges with their ground state (12 atoms, 160 k-points, further k-points of its own for the field's response): 65 s on 16 vCPUs (AMD EPYC).", "Our DFT code, RPA@r²SCAN dielectric matrix at one q-point with its ground state (12 atoms, 4 k-points, 1,298 empty bands, 150 eV screening cutoff): 11 s on 16 vCPUs (AMD EPYC).", "Our DFT code, DD-RSH-CAM single point (12 atoms, 150 k-points): 42 s on 16 vCPUs (Intel Xeon 6975P-C).", "Our DFT code, DD-RSH-CAM's screened stand-in single point with band energies (12 atoms, 150 k-points, bands at 3 k-points): 1.8 min on 16 vCPUs (Intel Xeon).", "Our DFT code, r²SCAN single point (12 atoms, 72 k-points): 12 s on 4 vCPUs (Intel Xeon Platinum 8259CL).", "Our DFT code, HSE06 single point with band energies (12 atoms, 150 k-points, bands at 3 k-points): 47 s on 16 vCPUs (AMD EPYC).", "Our DFT code, r²SCAN single point with band energies (12 atoms, 150 k-points, bands at 4 k-points): 7 s on 4 vCPUs (AMD EPYC 9R45).", "Our DFT code, r²SCAN DFPT Γ-point phonons, permittivity and Born charges with their ground state (12 atoms, 160 k-points, further k-points of its own for the field's response): 1.7 min on 16 vCPUs (AMD EPYC).", "pydefect, finite-size charge corrections, 9 runs: 2 to 4 s each on 4 vCPUs, summing to 23 s.", "Its runs, timed or not, include those on the perfect crystal, and the semilocal search for the defect's structures."]}}